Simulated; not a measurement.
{"material": "amorphous SiO₂/largely crystalline HfO₂ with an oxide layer of Tc, at 10.9×10¹⁴ cations/cm²", "family": "thinner and thicker dipole layers between amorphous silica and largely crystalline hafnia", "design": {"dopant": "Tc", "codopant": null, "share": 50, "cations": 12}, "added_cations_1e14_per_cm2": {"Tc": 10.88}, "method": "Learned potentials made this structure. NEP89 quenched the two films, and PET-MAD relaxed them, and then, with every mass set to 25 u, melted the middle of the stack at 5000 K, held it at 3200 K for 4.5 ps, cooled it to 1400 K in 9 ps and then to 100 K, and relaxed it. r²SCAN at 500 eV (PAW, Γ point, dipole correction) then relaxed it for up to 12 steps, towards 0.12 eV/Å. Atoms tagged 0 stayed where the potentials put them, and those tagged 2 moved as one body. The undoped stacks' and crystalline oxides' values were calculated beforehand in the DFT code, with the same PAW files. A threshold shift is the vacuum step of a blank, which is the same stack with a layer of HfO₂, less this stack's. In trials with Tc alone, at eight cations a cell, no chain of bonds joined the silica to the hafnia in 8 of 11 cells. The shift of such a cell is that of two separate faces with the oxide between them, and not of a bonded gate stack. The blank's layer has as many cations as this one. What HSE06 adds to the blank is taken from a blank with eight. No cell was tested for whether bonds still join the silica to the hafnia.", "check_against_measurements": "At this dose the method failed its check. With La, Al and Y, mean shifts from the blank were 0.37 V off, where predicting no shift gives 0.29, though the three came out in the measured order. From the stack with no layer, which wasn't the check's zero, they were 0.20 V off. The measured values were interpolated or scaled from other doses, and the other elements and quantities are unchecked at this one. No measured shift was compared for Tc.", "limits": "There is no silicon channel, gate metal or fixed charge, and the layer was put at the interface by hand. The potentials have no explicit long-range electrostatics. PET-MAD's energies favour large dipoles more than r²SCAN's do, so it probably exaggerates differences between layers. The slab's free faces can set its gap. The melt's height is fixed by an assumed volume for each oxide, which the added thickness mostly repeats.", "note": "This is one small glass. Its step scatters from glass to glass by 0.6 to 1.2 V, depending on the layer, so only the mean of many is a prediction. A state's shares are as the DFT code divides it among the atoms, and another division would give other shares.", "zero_of_the_shifts": "The blank only adds HfO₂ to HfO₂, which should shift nothing, yet its vacuum step lies 0.41 ± 0.05 V from that of the stack with no layer, for an unknown cause. So the zero of these shifts is unsure by about that much, and those from the blank were mostly more negative than the measured ones.", "r2SCAN": {"vacuum_step_hafnia_less_silica_eV": -3.456, "slab_gap_eV": 1.516, "highest_filled_state_shares": {"O": 0.97, "Si": 0.03, "Hf": 0.0, "Tc": 0.0}, "lowest_empty_state_shares": {"O": 0.48, "Si": 0.0, "Hf": 0.04, "Tc": 0.48}, "threshold_shift_V": 1.652, "largest_force_left_eV_per_angstrom": 0.184, "dopants": {"Tc": {"effective_coordination_number": 3.78, "oxygen_bond_angstrom": 1.707, "share_of_its_oxygens_on_Si": 0.0, "share_of_its_oxygens_on_Hf": 0.22}}, "Si_O_Si_bridges": 48, "oxygens_on_one_Si": 0, "O_O_bonds": 0}, "structure_from_the_learned_potentials": {"cell_angstrom": [10.5, 10.5, 35.0], "elements": "O O Si O O O O Si O O O Si O O O Si O Si Si O O O O O O O Si O Si Si O O O Si O O Si O Si O Si O O O O Si O O Si O Si O O O O Si O O Si O O Si Si O O Si Si O Si Si O O O O Hf O O O O O O O O O Hf Hf O Hf Hf O O Hf O Hf O O O Hf O Hf Hf O O O O O O Hf Hf O O O Hf Hf O O Hf O Hf O O Hf O O O Hf O O O O Hf Hf O Hf O O O Hf O O O O Hf Hf O O O O O Tc O O O O Tc O O O O O O O Tc O O O O O Tc O Tc Tc O Tc O O O Tc Tc O O O O O O O O O O Tc O O O Tc Tc O O O", "tags": "100010011000011001001011001001101010111110011001111100111000010011110011221211122212221211122112112121212221221112121211222212211112221121112121111111111111111111111111111111111111111111111111111111", "positions_angstrom": [[6.453, 8.965, 9.748], [10.329, 9.98, 5.287], [3.38, 1.358, 5.99], [6.757, 5.049, 8.184], [0.662, 9.404, 9.84], [6.169, 8.656, 5.487], [4.841, 9.188, 7.669], [3.635, 9.169, 11.636], [7.614, 3.663, 12.799], [3.032, 5.545, 5.062], [8.821, 7.913, 5.363], [7.364, 7.682, 6.03], [7.902, 3.769, 6.215], [8.56, 7.263, 9.978], [3.554, 1.892, 10.342], [0.332, 0.782, 6.106], [10.494, 8.426, 7.395], [4.347, 2.022, 8.945], [10.331, 9.633, 8.485], [9.469, 2.91, 8.211], [9.127, 3.985, 10.5], [4.723, 3.605, 8.811], [5.406, 6.113, 10.165], [5.507, 0.86, 9.068], [10.488, 4.592, 6.507], [1.016, 7.548, 5.096], [10.27, 3.444, 9.507], [3.54, 8.05, 5.724], [9.413, 3.357, 6.651], [5.647, 6.695, 11.72], [1.282, 1.607, 15.302], [0.295, 0.471, 7.709], [0.611, 2.323, 10.322], [10.304, 8.426, 5.765], [4.552, 7.866, 12.06], [1.853, 0.997, 5.67], [0.553, 9.372, 11.466], [7.149, 7.28, 12.058], [3.728, 1.697, 11.949], [8.128, 2.086, 19.853], [0.707, 1.965, 11.922], [9.912, 2.078, 5.783], [6.963, 6.157, 5.727], [6.424, 3.792, 10.617], [0.813, 4.601, 8.979], [3.625, 4.202, 5.828], [1.872, 6.428, 7.228], [2.049, 8.88, 11.932], [7.817, 8.403, 9.083], [3.892, 9.4, 10.046], [5.797, 4.681, 9.432], [0.269, 0.382, 12.049], [3.558, 1.579, 7.597], [3.666, 2.724, 5.139], [4.958, 2.66, 12.502], [5.177, 9.756, 9.133], [4.025, 0.122, 12.311], [4.324, 0.111, 5.523], [2.386, 6.914, 5.744], [5.187, 4.408, 6.196], [7.48, 7.823, 7.63], [8.731, 7.155, 11.616], [4.714, 9.126, 6.068], [2.556, 3.998, 7.052], [9.849, 8.34, 11.927], [9.049, 4.111, 12.118], [6.085, 3.819, 12.204], [2.235, 2.108, 12.478], [6.7, 4.818, 6.573], [1.29, 4.928, 7.464], [9.264, 5.744, 12.27], [8.771, 9.704, 8.91], [6.354, 5.718, 29.874], [1.103, 8.472, 28.113], [4.564, 10.413, 25.748], [1.095, 5.744, 27.922], [8.867, 1.755, 22.943], [3.368, 1.719, 25.728], [3.088, 1.951, 21.801], [4.607, 8.474, 28.101], [4.606, 0.499, 27.916], [6.354, 0.468, 29.869], [1.227, 3.151, 24.965], [2.851, 5.719, 29.868], [9.856, 9.592, 28.411], [8.102, 1.755, 29.506], [3.126, 4.583, 26.192], [8.102, 7.004, 29.503], [0.818, 8.639, 25.417], [6.013, 1.656, 25.737], [2.871, 7.918, 22.859], [4.603, 1.757, 29.5], [4.602, 3.222, 28.111], [6.996, 2.876, 22.735], [6.162, 4.571, 26.268], [9.853, 8.157, 29.938], [9.728, 1.771, 25.65], [7.894, 0.969, 25.894], [6.351, 8.159, 29.925], [4.886, 6.657, 25.965], [4.603, 7.009, 29.495], [0.913, 0.097, 24.334], [6.351, 2.909, 29.935], [7.908, 3.601, 24.556], [1.099, 3.22, 28.11], [9.85, 5.715, 29.874], [8.109, 8.469, 28.113], [1.143, 5.238, 25.574], [9.848, 4.339, 28.403], [9.85, 2.907, 29.931], [6.831, 7.035, 25.98], [5.595, 7.432, 15.529], [9.89, 3.188, 24.041], [2.85, 4.34, 28.403], [4.694, 5.994, 24.054], [2.857, 8.158, 29.924], [8.246, 8.402, 25.335], [9.857, 0.466, 29.882], [9.726, 10.362, 22.995], [0.645, 0.509, 21.521], [2.851, 2.908, 29.93], [2.856, 9.591, 28.399], [8.109, 0.493, 27.925], [4.604, 5.744, 27.918], [9.863, 4.405, 26.389], [1.102, 1.755, 29.502], [2.858, 0.467, 29.867], [3.772, 5.841, 21.35], [4.331, 0.079, 23.699], [7.526, 6.568, 21.235], [4.716, 3.267, 25.488], [6.353, 4.34, 28.405], [8.1, 3.216, 28.111], [1.1, 7.006, 29.502], [7.983, 6.089, 16.842], [4.538, 8.439, 25.394], [8.101, 5.743, 27.921], [1.351, 1.31, 25.852], [7.955, 6.706, 23.867], [2.534, 9.847, 26.267], [1.099, 0.497, 27.921], [1.966, 7.052, 25.485], [6.36, 9.592, 28.4], [8.237, 5.398, 25.66], [1.371, 6.568, 14.32], [6.195, 3.679, 21.054], [4.57, 1.966, 15.546], [1.47, 2.508, 19.672], [9.97, 8.553, 23.912], [5.251, 10.159, 22.259], [6.952, 0.086, 14.506], [10.128, 6.644, 21.726], [9.68, 5.087, 18.848], [7.316, 1.736, 16.667], [7.625, 0.205, 16.037], [5.486, 1.856, 18.976], [1.309, 9.188, 15.175], [1.49, 0.128, 17.601], [0.228, 7.152, 16.985], [2.07, 5.282, 23.467], [5.499, 6.905, 18.228], [6.611, 9.746, 26.306], [6.694, 2.915, 19.492], [9.705, 9.629, 26.348], [10.02, 5.212, 24.13], [8.961, 9.418, 21.377], [3.202, 6.876, 16.734], [2.89, 3.952, 14.661], [4.855, 6.524, 16.729], [9.466, 10.484, 15.915], [3.784, 3.39, 15.96], [3.345, 6.296, 22.899], [6.093, 8.734, 22.563], [0.525, 7.692, 15.226], [6.373, 0.999, 22.034], [0.71, 8.598, 19.758], [10.263, 2.235, 17.454], [9.594, 9.036, 19.715], [1.489, 2.046, 21.275], [2.776, 3.14, 17.285], [6.951, 9.537, 17.039], [10.206, 3.062, 12.659], [9.48, 7.838, 14.581], [8.718, 7.769, 19.021], [5.036, 4.708, 16.378], [0.613, 3.198, 22.25], [5.288, 3.257, 23.648], [6.951, 4.114, 18.344], [9.428, 10.381, 18.701], [0.428, 0.961, 16.599], [10.123, 4.581, 16.181], [8.071, 10.232, 24.305], [5.488, 5.301, 12.598], [8.683, 6.049, 22.319], [9.557, 5.707, 17.288], [9.639, 7.077, 25.981], [4.3, 9.923, 20.91], [8.55, 4.288, 22.158]]}, "structure_after_r2SCAN": {"cell_angstrom": [10.5, 10.5, 35.0], "elements": "O O Si O O O O Si O O O Si O O O Si O Si Si O O O O O O O Si O Si Si O O O Si O O Si O Si O Si O O O O Si O O Si O Si O O O O Si O O Si O O Si Si O O Si Si O Si Si O O O O Hf O O O O O O O O O Hf Hf O Hf Hf O O Hf O Hf O O O Hf O Hf Hf O O O O O O Hf Hf O O O Hf Hf O O Hf O Hf O O Hf O O O Hf O O O O Hf Hf O Hf O O O Hf O O O O Hf Hf O O O O O Tc O O O O Tc O O O O O O O Tc O O O O O Tc O Tc Tc O Tc O O O Tc Tc O O O O O O O O O O Tc O O O Tc Tc O O O", "tags": "100010011000011001001011001001101010111110011001111100111000010011110011221211122212221211122112112121212221221112121211222212211112221121112121111111111111111111111111111111111111111111111111111111", "positions_angstrom": [[6.447, 8.968, 9.748], [10.329, 9.98, 5.287], [3.38, 1.358, 5.99], [6.757, 5.049, 8.184], [0.647, 9.393, 9.849], [6.169, 8.656, 5.487], [4.841, 9.188, 7.669], [3.621, 9.176, 11.627], [7.595, 3.666, 12.789], [3.032, 5.545, 5.062], [8.821, 7.913, 5.363], [7.364, 7.682, 6.03], [7.902, 3.769, 6.215], [8.558, 7.278, 9.977], [3.536, 1.902, 10.338], [0.332, 0.782, 6.106], [10.494, 8.426, 7.395], [4.34, 2.024, 8.943], [10.331, 9.633, 8.485], [9.469, 2.91, 8.211], [9.124, 3.999, 10.493], [4.723, 3.605, 8.811], [5.39, 6.117, 10.155], [5.497, 0.862, 9.084], [10.488, 4.592, 6.507], [1.016, 7.548, 5.096], [10.268, 3.45, 9.502], [3.54, 8.05, 5.724], [9.413, 3.357, 6.651], [5.627, 6.701, 11.702], [1.14, 1.413, 15.629], [0.295, 0.471, 7.709], [0.597, 2.323, 10.322], [10.304, 8.426, 5.765], [4.532, 7.869, 12.055], [1.853, 0.997, 5.67], [0.539, 9.369, 11.471], [7.128, 7.285, 12.044], [3.709, 1.703, 11.941], [7.428, 1.995, 19.641], [0.688, 1.962, 11.913], [9.912, 2.078, 5.783], [6.963, 6.157, 5.727], [6.416, 3.804, 10.615], [0.818, 4.6, 8.982], [3.625, 4.202, 5.828], [1.872, 6.428, 7.228], [2.038, 8.892, 11.942], [7.812, 8.416, 9.076], [3.882, 9.405, 10.042], [5.79, 4.687, 9.424], [0.246, 0.38, 12.051], [3.558, 1.579, 7.597], [3.666, 2.724, 5.139], [4.93, 2.677, 12.501], [5.171, 9.757, 9.13], [4.017, 0.129, 12.304], [4.324, 0.111, 5.523], [2.386, 6.914, 5.744], [5.187, 4.408, 6.196], [7.48, 7.823, 7.63], [8.713, 7.16, 11.609], [4.714, 9.126, 6.068], [2.556, 3.998, 7.052], [9.838, 8.336, 11.96], [9.031, 4.11, 12.106], [6.067, 3.829, 12.196], [2.215, 2.103, 12.484], [6.7, 4.818, 6.573], [1.29, 4.928, 7.464], [9.231, 5.746, 12.269], [8.768, 9.713, 8.902], [5.65, 5.223, 30.251], [0.4, 7.977, 28.49], [3.87, 9.884, 26.109], [0.391, 5.249, 28.299], [8.19, 1.288, 23.281], [2.686, 1.202, 26.073], [2.44, 1.486, 22.56], [3.904, 7.979, 28.478], [3.902, 0.004, 28.293], [5.65, -0.027, 30.246], [0.537, 2.643, 25.338], [2.147, 5.224, 30.244], [9.152, 9.097, 28.788], [7.398, 1.26, 29.883], [2.452, 4.096, 26.574], [7.399, 6.509, 29.88], [0.066, 8.133, 25.797], [5.336, 1.152, 26.143], [2.346, 7.205, 23.008], [3.9, 1.262, 29.877], [3.898, 2.727, 28.488], [6.344, 2.44, 23.038], [5.472, 4.048, 26.652], [9.15, 7.662, 30.315], [9.028, 1.288, 25.996], [7.226, 0.448, 26.259], [5.648, 7.664, 30.302], [4.18, 6.125, 26.327], [3.899, 6.514, 29.872], [0.219, -0.419, 24.735], [5.647, 2.414, 30.312], [7.235, 3.157, 24.889], [0.396, 2.724, 28.487], [9.147, 5.22, 30.251], [7.406, 7.974, 28.49], [0.48, 4.726, 25.952], [9.145, 3.844, 28.78], [9.146, 2.412, 30.308], [6.121, 6.518, 26.336], [4.957, 7.862, 15.632], [9.211, 2.711, 24.39], [2.146, 3.845, 28.78], [4.057, 5.399, 24.434], [2.153, 7.663, 30.301], [7.512, 7.9, 25.673], [9.153, -0.029, 30.259], [9.034, 9.88, 23.348], [0.06, 0.052, 21.994], [2.147, 2.413, 30.307], [2.153, 9.096, 28.776], [7.405, -0.002, 28.302], [3.901, 5.249, 28.295], [9.169, 3.925, 26.767], [0.398, 1.26, 29.879], [2.154, -0.028, 30.244], [3.184, 4.934, 21.746], [3.806, -0.455, 24.064], [7.147, 6.228, 21.585], [4.055, 2.734, 25.832], [5.65, 3.845, 28.782], [7.396, 2.72, 28.488], [0.396, 6.511, 29.879], [7.176, 6.095, 16.912], [3.825, 7.904, 25.764], [7.397, 5.248, 28.298], [0.662, 0.808, 26.218], [7.309, 6.202, 24.237], [1.843, 9.34, 26.656], [0.395, 0.002, 28.298], [1.227, 6.557, 25.788], [5.656, 9.096, 28.777], [7.544, 4.907, 26.022], [0.869, 6.548, 14.263], [5.635, 3.248, 21.365], [4.167, 2.207, 15.509], [1.174, 1.955, 20.191], [9.25, 8.068, 24.279], [4.614, 9.738, 22.528], [6.654, 0.032, 14.734], [9.709, 6.09, 22.204], [8.725, 4.721, 18.755], [6.795, 1.852, 16.774], [7.243, 0.303, 16.278], [4.739, 1.511, 19.27], [0.74, 8.963, 15.572], [1.105, -0.106, 17.911], [-0.438, 6.562, 16.907], [1.437, 4.681, 23.876], [4.754, 7.044, 18.246], [5.913, 9.229, 26.674], [5.891, 2.682, 19.641], [8.952, 9.176, 26.718], [9.367, 4.741, 24.532], [8.382, 8.987, 21.695], [2.555, 6.977, 16.636], [2.254, 4.036, 14.742], [4.235, 6.771, 16.678], [9.098, 10.642, 16.251], [3.344, 3.606, 15.941], [2.742, 5.587, 23.212], [5.456, 8.295, 22.657], [-0.026, 7.483, 15.318], [5.739, 0.568, 22.28], [0.208, 8.196, 20.167], [10.25, 2.244, 17.804], [9.121, 8.726, 20.028], [0.944, 1.568, 21.791], [2.534, 3.398, 17.406], [6.593, 9.673, 17.341], [10.183, 3.055, 12.653], [8.964, 7.763, 14.636], [8.239, 7.562, 19.192], [4.564, 5.018, 16.123], [-0.056, 2.746, 22.604], [4.652, 2.717, 24.004], [5.773, 3.984, 18.582], [9.086, 10.171, 19.155], [0.191, 0.893, 16.917], [8.836, 4.118, 16.087], [7.355, 9.744, 24.645], [5.469, 5.311, 12.59], [8.198, 5.597, 22.711], [8.655, 5.356, 17.201], [8.922, 6.64, 26.383], [3.533, 9.611, 21.27], [7.965, 3.851, 22.526]]}, "run_times": ["melt and quench of 2 cells with the learned potential PET-MAD, 64 runs (198 atoms): 2,517 to 8,341 s each on 4 vCPUs (AMD EPYC, Intel Xeon).", "r²SCAN relaxation, 91 runs (198 atoms): 390 to 1,770 s each on 16 vCPUs (AMD EPYC, Intel Xeon).", "HSE06 single point (198 atoms): 1,706 s on 16 vCPUs (AMD EPYC).", "r²SCAN relaxation, 2 runs (198 atoms): 1,779 to 1,845 s each on 16 vCPUs (AMD EPYC, Intel Xeon)."]}